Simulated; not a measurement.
{"material": "ZrVSi on Cd₂SeTe(001)", "family": "metallic compounds on III–V and II–VI semiconductors", "design": {"semiconductor": "Cd2SeTe", "face": "(001)", "contact": "ZrVSi"}, "name": "ZrVSi on Cd₂SeTe(001)", "semiconductor": "Cd2SeTe", "semiconductor_face": "(001)", "contact": "ZrVSi", "contact_structure": "relaxed from COD 9008332", "contact_space_group": "P4/nmm", "spin": "none, so any magnetic order is left out", "terminating_element": null, "segregated_element": null, "method": "Periodic cells of alternating semiconductor and contact, each with two interfaces and its own orientation of the contact, which takes the strain. The learned potential PET-MAD chose each cell's endings and arrangement. Our DFT code then relaxed all but the semiconductor's middle in r²SCAN (PAW, 480 eV). A barrier joins r²SCAN's Fermi level to the bulk's HSE06 band edges through the electrostatic potential in that middle, with spin–orbit coupling in the valence edge. It and the interface energy are means of the cell's two interfaces. The interface energy is against the bulk semiconductor and the strained contact, whose strain energy is the learned potential's, at the chemical potentials given, which are in the middle of any range that is left free, and against the pure element for any added atoms. That with no reservoir has each cell at the potentials that favour it least, of those that the two crystals allow with the difference between the two mixed elements held as given. A relaxation has settled once its forces are under 0.12 eV/Å and the next step promises under 0.03 eV, or once they are under 0.35 eV/Å and two steps have gained under 0.03 eV.", "check_against_measurements": {"summary": "This method failed its comparison with measurements on such contacts. Against 47 published barriers of cleanly laid contacts on III–V crystals, nearly all pure metals and two on an antimony-covered face, it was 0.30 eV off (root mean square), and 0.19 eV too low on average. The difference between two contacts on one crystal was 0.22 eV off, which is worse than the 0.17 eV of predicting none, though the difference between two semiconductors under one metal did beat that. These compounds, the ordered alloys and interface energies are unchecked. So these values are this method's, and aren't known to be a real contact's.", "properties": {}}, "notes": ["every interface is clean and at 0 K; the search lets the outer 3 to 4 Å of each crystal mix, which for a reactive metal can take up most or all of the contact, as that may be only 11 Å thick", "the search is short and can miss the lowest arrangement, and the barriers have no image lowering or band bending", "the k-mesh is shifted to leave out the zone's centre, so states at a band's very edge aren't sampled; a negative barrier means that the Fermi level lies in the band, and its size is rough", "VASP supplied the band edges' small steps from the k-mesh to the true extrema, and the spin–orbit shift", "the two mixed elements' chemical potentials differ as the energies of formation of CdSe and CdTe do, or as nearly as the contact allows", "Cd₂SeTe is an ordered crystal, which stands for the alloy with equal parts", "a parent compound's calculated gap is 0.2 to 0.4 eV too narrow, so this crystal's is probably narrower than the real alloy's", "the comparison with measurements above has no II–VI crystal; in a separate one, electron barriers on ZnS, ZnTe and CdTe were nearly 0.4 eV too low"], "caution": "Some of these results are doubtful; see the notes after them.", "electron_barrier_eV": -0.01, "hole_barrier_eV": 1.1, "hse06_band_gap_eV": 1.1, "interface_energy_J_per_m2": -0.13, "interface_energy_with_no_reservoir_J_per_m2": 2.28, "values_are": "means over the cells", "cells_without_a_result": 0, "barrier_standard_error_eV": 0.23, "barrier_standard_error_is": "from the difference between a cell's two interfaces", "chemical_potentials_against_the_elements_eV": {"Cd": -0.55, "Se": -0.95, "Te": -0.55, "Zr": -0.81, "V": -0.81, "Si": -0.81}, "cells": [{"contact_face": "(001)", "contact_strains_percent": [-3.3, -3.3], "area_angstrom2": 101.3, "formula": "Cd39Se26Si32Te21V32Zr48", "electron_barrier_eV": -0.01, "hole_barrier_eV": 1.1, "interface_energy_J_per_m2": -0.13, "rough_electron_barriers_at_the_semiconductors_upper_and_lower_faces_from_the_field_in_its_middle_eV": [-0.24, 0.23], "depth_of_the_deepest_atom_whose_bonding_differs_from_the_bulks_angstrom": 4.6, "k_mesh": [4, 4, 1], "largest_force_eV_per_angstrom": 0.06, "relaxation_settled": true, "thickest_mixed_layer_angstrom": 0.0, "contact_atoms": 112, "contact_atoms_over_3.6_angstrom_from_the_semiconductors": 84, "structure_from_the_learned_potential": {"lattice_angstrom": [[-9.0, 4.501, 0.0], [-4.5, -9.002, 0.0], [-4.597, -0.109, 44.653]], "species": ["Si", "Si", "Si", "Si", "Si", "Si", "Si", "Si", "Zr", "Zr", "Zr", "Zr", "Zr", "Zr", "Zr", "Zr", "Zr", "Zr", "Zr", "Zr", "Zr", "Zr", "Zr", "Zr", "Se", "Se", "Se", "Se", "Se", "Te", "Cd", "Cd", "Cd", "Cd", "Te", "Te", "Te", "Te", "Te", "Cd", "Cd", "Cd", "Cd", "Cd", "Se", "Se", "Se", "Se", "Se", "Cd", "Cd", "Cd", "Cd", "Cd", "Te", "Te", "Te", "Te", "Te", "Cd", "Cd", "Cd", "Cd", "Cd", "Se", "Se", "Se", "Se", "Se", "Cd", "Cd", "Cd", "Cd", "Cd", "Te", "Te", "Te", "Te", "Te", "Cd", "Cd", "Cd", "Cd", "Cd", "Se", "Se", "Se", "Se", "Se", "Cd", "Cd", "Cd", "Cd", "Cd", "Te", "Te", "Te", "Te", "Te", "Cd", "Cd", "Cd", "Cd", "Cd", "Se", "Se", "Se", "Se", "Se", "Se", "Zr", "Zr", "Zr", "Zr", "Zr", "Zr", "Zr", "Zr", "Zr", "Zr", "Zr", "Zr", "Zr", "Zr", "Zr", "Zr", "Si", "Si", "Si", "Si", "Si", "Si", "Si", "Si", "V", "V", "V", "V", "V", "V", "V", "V", "V", "V", "V", "V", "V", "V", "V", "V", "Si", "Si", "Si", "Si", "Si", "Si", "Si", "Si", "Zr", "Zr", "Zr", "Zr", "Zr", "Zr", "Zr", "Zr", "Zr", "Zr", "Zr", "Zr", "Zr", "Zr", "Zr", "Zr", "Si", "Si", "Si", "Si", "Si", "Si", "Si", "Si", "V", "V", "V", "V", "V", "V", "V", "V", "V", "V", "V", "V", "V", "V", "V", "V"], "cartesian_positions_angstrom": [[-7.259, 2.956, -18.265], [-8.382, -4.924, -18.255], [-2.759, 0.713, -18.252], [-3.871, -7.161, -18.244], [-9.509, -1.547, -18.242], [-4.998, -3.78, -18.241], [-1.639, -2.655, -18.241], [-6.141, -0.417, -18.241], [-8.391, 0.711, -17.41], [-0.503, -0.411, -17.415], [-7.261, -2.668, -17.408], [-5.019, 1.83, -17.405], [-10.629, -3.801, -17.402], [-6.127, -6.038, -17.406], [-2.743, -4.908, -17.384], [-3.887, -1.522, -17.37], [-7.252, 2.926, -15.482], [-2.744, 0.764, -15.471], [-8.412, -4.98, -15.455], [-5.001, -3.808, -15.433], [-1.552, -2.687, -15.418], [-9.503, -1.537, -15.41], [-3.857, -7.161, -15.407], [-6.284, -0.341, -15.384], [-7.273, -2.733, -14.539], [-0.483, -0.405, -14.52], [-10.622, -3.843, -14.485], [-6.148, -6.037, -14.451], [-2.724, -4.9, -14.439], [-3.89, -1.474, -14.219], [-5.246, 1.683, -13.474], [-8.101, 0.845, -13.268], [-6.736, -1.368, -11.908], [-6.679, -6.769, -11.104], [-9.362, 2.178, -11.159], [-9.292, -2.119, -11.113], [-4.052, -6.753, -11.066], [-4.357, -2.234, -10.86], [-4.81, 2.282, -10.772], [-8.847, 4.392, -9.46], [-9.091, 0.069, -9.329], [-4.467, -4.532, -9.263], [-9.01, -4.192, -9.283], [-4.502, -0.122, -9.073], [-11.238, -4.507, -7.804], [-11.267, -0.0, -7.747], [-6.766, -4.511, -7.843], [-6.837, 0.004, -7.792], [-2.131, 0.016, -7.846], [-6.75, 2.25, -6.324], [-11.251, -2.25, -6.324], [-6.75, -6.751, -6.324], [-6.75, -2.25, -6.324], [-2.25, -2.25, -6.324], [-4.5, 2.25, -4.631], [-9.0, -2.25, -4.631], [-4.5, -6.751, -4.631], [-4.5, -2.25, -4.631], [-9.0, 2.25, -4.631], [-9.0, -4.501, -2.94], [-9.0, 0.0, -2.94], [-4.5, -4.501, -2.94], [-4.5, 0.0, -2.94], [0.0, 0.0, -2.94], [-11.251, -4.501, -1.47], [-11.251, 0.0, -1.47], [-6.75, -4.501, -1.47], [-6.75, 0.0, -1.47], [-2.25, 0.0, -1.47], [-6.75, 2.25, 0.0], [-11.251, -2.25, 0.0], [-6.75, -6.751, 0.0], [-6.75, -2.25, 0.0], [-2.25, -2.25, 0.0], [-4.5, 2.25, 1.693], [-9.0, -2.25, 1.693], [-4.5, -6.751, 1.693], [-4.5, -2.25, 1.693], [-9.0, 2.25, 1.693], [-9.0, -4.501, 3.384], [-9.0, 0.0, 3.384], [-4.5, -4.501, 3.384], [-4.5, 0.0, 3.384], [0.0, 0.0, 3.384], [-11.251, -4.501, 4.854], [-11.251, 0.0, 4.854], [-6.75, -4.501, 4.854], [-6.75, 0.0, 4.854], [-2.25, 0.0, 4.854], [-6.75, 2.25, 6.324], [-11.251, -2.25, 6.324], [-6.75, -6.751, 6.324], [-6.75, -2.25, 6.324], [-2.25, -2.25, 6.324], [-4.553, 2.499, 8.082], [-8.993, -2.445, 8.099], [-4.454, -7.02, 8.082], [-4.5, -2.246, 7.948], [-9.015, 2.465, 8.094], [-9.034, 0.012, 9.217], [-4.278, -4.602, 9.433], [-4.844, 0.096, 9.486], [-9.794, -4.266, 10.221], [-12.797, -4.728, 10.267], [-6.253, -2.792, 11.6], [-2.838, -1.637, 11.601], [-10.73, -0.569, 11.587], [-7.363, 0.646, 11.602], [-5.109, -6.182, 11.76], [-3.977, 1.764, 11.77], [-6.288, 2.973, 12.576], [-11.799, -2.899, 12.575], [-5.119, -0.519, 12.57], [-3.968, -3.904, 12.576], [-9.599, 1.77, 12.611], [-8.492, -1.698, 12.611], [-1.689, 0.568, 12.632], [-7.395, -4.995, 12.638], [-7.364, 0.612, 14.548], [-10.724, -0.535, 14.545], [-2.854, -1.65, 14.56], [-6.234, -2.773, 14.561], [-8.48, 3.975, 14.59], [-9.607, -3.899, 14.593], [-5.098, -6.158, 14.593], [-3.987, 1.733, 14.596], [-6.234, 2.854, 15.418], [-11.85, -2.778, 15.417], [-8.476, -1.643, 15.415], [-5.111, -0.52, 15.41], [-9.61, 1.719, 15.415], [-3.974, -3.903, 15.409], [-1.734, 0.598, 15.425], [-7.351, -5.024, 15.426], [-10.166, -2.213, 17.22], [-6.792, -1.082, 17.217], [-7.924, 2.29, 17.22], [-9.046, -5.584, 17.226], [-5.661, -4.461, 17.222], [-2.298, -3.342, 17.216], [-3.428, 0.037, 17.221], [-4.543, -7.842, 17.225], [-7.915, -3.333, 17.223], [-4.544, -2.211, 17.216], [-5.673, 1.168, 17.221], [-6.793, -6.713, 17.227], [-3.415, -5.591, 17.219], [-9.044, 0.039, 17.216], [-1.172, -1.09, 17.222], [-11.293, -4.462, 17.228], [-9.601, -3.898, 19.033], [-6.226, -2.773, 19.027], [-7.354, 0.603, 19.028], [-3.98, 1.727, 19.03], [-5.102, -6.152, 19.03], [-10.729, -0.526, 19.027], [-2.857, -1.651, 19.027], [-8.481, 3.974, 19.032], [-8.478, -1.647, 19.885], [-5.105, -0.522, 19.886], [-6.229, 2.854, 19.888], [-7.351, -5.023, 19.887], [-3.979, -3.901, 19.885], [-9.607, 1.725, 19.884], [-1.73, 0.6, 19.886], [-11.853, -2.776, 19.888], [-9.602, -3.897, 21.935], [-6.231, -2.77, 21.933], [-7.354, 0.604, 21.932], [-3.976, 1.729, 21.933], [-5.104, -6.152, 21.933], [-10.733, -0.525, 21.931], [-2.857, -1.65, 21.931], [-8.479, 3.974, 21.934], [-8.481, -1.645, 22.795], [-5.104, -0.52, 22.794], [-6.224, 2.854, 22.797], [-7.352, -5.022, 22.797], [-3.984, -3.901, 22.791], [-9.606, 1.723, 22.789], [-1.728, 0.599, 22.793], [-11.854, -2.777, 22.796], [-10.171, -2.208, 24.601], [-6.797, -1.079, 24.598], [-7.918, 2.286, 24.593], [-9.035, -5.581, 24.603], [-5.671, -4.46, 24.604], [-2.298, -3.345, 24.591], [-3.416, 0.042, 24.596], [-4.543, -7.844, 24.599], [-7.917, -3.328, 24.603], [-4.551, -2.212, 24.594], [-5.66, 1.171, 24.601], [-6.788, -6.712, 24.6], [-3.424, -5.59, 24.599], [-9.052, 0.041, 24.6], [-1.167, -1.093, 24.592], [-11.286, -4.462, 24.603]]}, "structure_relaxed_in_r2scan": {"lattice_angstrom": [[-9.0, 4.501, 0.0], [-4.5, -9.002, 0.0], [-4.607, -0.118, 44.646]], "species": ["Si", "Si", "Si", "Si", "Si", "Si", "Si", "Si", "Zr", "Zr", "Zr", "Zr", "Zr", "Zr", "Zr", "Zr", "Zr", "Zr", "Zr", "Zr", "Zr", "Zr", "Zr", "Zr", "Se", "Se", "Se", "Se", "Se", "Te", "Cd", "Cd", "Cd", "Cd", "Te", "Te", "Te", "Te", "Te", "Cd", "Cd", "Cd", "Cd", "Cd", "Se", "Se", "Se", "Se", "Se", "Cd", "Cd", "Cd", "Cd", "Cd", "Te", "Te", "Te", "Te", "Te", "Cd", "Cd", "Cd", "Cd", "Cd", "Se", "Se", "Se", "Se", "Se", "Cd", "Cd", "Cd", "Cd", "Cd", "Te", "Te", "Te", "Te", "Te", "Cd", "Cd", "Cd", "Cd", "Cd", "Se", "Se", "Se", "Se", "Se", "Cd", "Cd", "Cd", "Cd", "Cd", "Te", "Te", "Te", "Te", "Te", "Cd", "Cd", "Cd", "Cd", "Cd", "Se", "Se", "Se", "Se", "Se", "Se", "Zr", "Zr", "Zr", "Zr", "Zr", "Zr", "Zr", "Zr", "Zr", "Zr", "Zr", "Zr", "Zr", "Zr", "Zr", "Zr", "Si", "Si", "Si", "Si", "Si", "Si", "Si", "Si", "V", "V", "V", "V", "V", "V", "V", "V", "V", "V", "V", "V", "V", "V", "V", "V", "Si", "Si", "Si", "Si", "Si", "Si", "Si", "Si", "Zr", "Zr", "Zr", "Zr", "Zr", "Zr", "Zr", "Zr", "Zr", "Zr", "Zr", "Zr", "Zr", "Zr", "Zr", "Zr", "Si", "Si", "Si", "Si", "Si", "Si", "Si", "Si", "V", "V", "V", "V", "V", "V", "V", "V", "V", "V", "V", "V", "V", "V", "V", "V"], "cartesian_positions_angstrom": [[-7.249, 2.961, -18.288], [-8.372, -4.918, -18.279], [-2.752, 0.722, -18.279], [-3.862, -7.152, -18.262], [-9.502, -1.54, -18.269], [-4.987, -3.77, -18.256], [-1.635, -2.651, -18.266], [-6.13, -0.408, -18.26], [-8.388, 0.719, -17.392], [-0.495, -0.404, -17.414], [-7.254, -2.662, -17.397], [-5.002, 1.84, -17.381], [-10.62, -3.795, -17.401], [-6.114, -6.029, -17.406], [-2.736, -4.904, -17.382], [-3.874, -1.513, -17.354], [-7.254, 2.95, -15.491], [-2.706, 0.768, -15.494], [-8.373, -4.949, -15.475], [-4.993, -3.785, -15.426], [-1.566, -2.675, -15.434], [-9.499, -1.541, -15.412], [-3.845, -7.154, -15.407], [-6.287, -0.343, -15.381], [-7.273, -2.706, -14.509], [-0.465, -0.422, -14.495], [-10.599, -3.86, -14.451], [-6.139, -6.032, -14.441], [-2.702, -4.89, -14.426], [-3.892, -1.421, -14.176], [-5.219, 1.738, -13.565], [-8.034, 0.895, -13.282], [-6.762, -1.321, -11.887], [-6.687, -6.81, -11.024], [-9.4, 2.163, -11.134], [-9.302, -2.166, -11.075], [-4.052, -6.766, -11.035], [-4.388, -2.259, -10.831], [-4.833, 2.264, -10.789], [-8.835, 4.368, -9.461], [-9.101, 0.054, -9.335], [-4.472, -4.55, -9.237], [-9.009, -4.226, -9.256], [-4.509, -0.135, -9.06], [-11.241, -4.513, -7.778], [-11.264, -0.002, -7.725], [-6.772, -4.52, -7.81], [-6.845, 0.003, -7.772], [-2.132, 0.018, -7.831], [-6.75, 2.25, -6.324], [-11.251, -2.25, -6.324], [-6.75, -6.751, -6.324], [-6.75, -2.25, -6.324], [-2.25, -2.25, -6.324], [-4.5, 2.25, -4.631], [-9.0, -2.25, -4.631], [-4.5, -6.751, -4.631], [-4.5, -2.25, -4.631], [-9.0, 2.25, -4.631], [-9.0, -4.501, -2.94], [-9.0, 0.0, -2.94], [-4.5, -4.501, -2.94], [-4.5, 0.0, -2.94], [0.0, 0.0, -2.94], [-11.251, -4.501, -1.47], [-11.251, 0.0, -1.47], [-6.75, -4.501, -1.47], [-6.75, 0.0, -1.47], [-2.25, 0.0, -1.47], [-6.75, 2.25, 0.0], [-11.251, -2.25, 0.0], [-6.75, -6.751, 0.0], [-6.75, -2.25, 0.0], [-2.25, -2.25, 0.0], [-4.5, 2.25, 1.693], [-9.0, -2.25, 1.693], [-4.5, -6.751, 1.693], [-4.5, -2.25, 1.693], [-9.0, 2.25, 1.693], [-9.0, -4.501, 3.384], [-9.0, 0.0, 3.384], [-4.5, -4.501, 3.384], [-4.5, 0.0, 3.384], [0.0, 0.0, 3.384], [-11.251, -4.501, 4.854], [-11.251, 0.0, 4.854], [-6.75, -4.501, 4.854], [-6.75, 0.0, 4.854], [-2.25, 0.0, 4.854], [-6.75, 2.25, 6.324], [-11.251, -2.25, 6.324], [-6.75, -6.751, 6.324], [-6.75, -2.25, 6.324], [-2.25, -2.25, 6.324], [-4.543, 2.494, 8.055], [-8.99, -2.466, 8.112], [-4.462, -6.988, 8.064], [-4.499, -2.238, 7.881], [-9.018, 2.481, 8.108], [-9.022, 0.009, 9.223], [-4.177, -4.537, 9.471], [-4.898, 0.056, 9.484], [-9.832, -4.241, 10.293], [-12.75, -4.738, 10.319], [-6.27, -2.796, 11.571], [-2.818, -1.636, 11.572], [-10.713, -0.606, 11.564], [-7.38, 0.676, 11.583], [-5.102, -6.231, 11.736], [-3.982, 1.801, 11.738], [-6.282, 2.962, 12.593], [-11.796, -2.891, 12.599], [-5.114, -0.519, 12.519], [-3.973, -3.91, 12.527], [-9.62, 1.758, 12.636], [-8.472, -1.69, 12.635], [-1.721, 0.567, 12.659], [-7.366, -4.997, 12.662], [-7.369, 0.614, 14.553], [-10.72, -0.54, 14.55], [-2.853, -1.653, 14.554], [-6.236, -2.776, 14.556], [-8.487, 3.975, 14.596], [-9.6, -3.901, 14.597], [-5.099, -6.171, 14.592], [-3.987, 1.742, 14.592], [-6.235, 2.848, 15.448], [-11.851, -2.775, 15.447], [-8.474, -1.643, 15.444], [-5.109, -0.522, 15.42], [-9.616, 1.718, 15.444], [-3.978, -3.905, 15.42], [-1.741, 0.594, 15.457], [-7.346, -5.022, 15.459], [-10.164, -2.211, 17.233], [-6.785, -1.082, 17.223], [-7.923, 2.285, 17.233], [-9.044, -5.586, 17.24], [-5.657, -4.458, 17.233], [-2.303, -3.343, 17.224], [-3.43, 0.031, 17.232], [-4.542, -7.844, 17.238], [-7.908, -3.331, 17.238], [-4.545, -2.214, 17.22], [-5.669, 1.161, 17.228], [-6.793, -6.716, 17.235], [-3.418, -5.587, 17.227], [-9.045, 0.038, 17.229], [-1.179, -1.096, 17.237], [-11.293, -4.464, 17.244], [-9.602, -3.898, 19.032], [-6.227, -2.77, 19.029], [-7.356, 0.602, 19.024], [-3.983, 1.726, 19.026], [-5.102, -6.155, 19.025], [-10.733, -0.528, 19.025], [-2.863, -1.655, 19.029], [-8.485, 3.973, 19.031], [-8.48, -1.648, 19.909], [-5.107, -0.522, 19.91], [-6.23, 2.854, 19.908], [-7.353, -5.026, 19.908], [-3.982, -3.905, 19.907], [-9.61, 1.723, 19.904], [-1.734, 0.597, 19.908], [-11.855, -2.779, 19.91], [-9.603, -3.897, 21.915], [-6.232, -2.771, 21.914], [-7.356, 0.604, 21.912], [-3.979, 1.728, 21.91], [-5.105, -6.155, 21.912], [-10.735, -0.528, 21.917], [-2.859, -1.654, 21.912], [-8.482, 3.973, 21.915], [-8.483, -1.646, 22.798], [-5.107, -0.521, 22.797], [-6.225, 2.854, 22.792], [-7.355, -5.025, 22.791], [-3.987, -3.905, 22.791], [-9.606, 1.722, 22.787], [-1.732, 0.597, 22.796], [-11.855, -2.779, 22.8], [-10.169, -2.21, 24.594], [-6.797, -1.081, 24.59], [-7.915, 2.286, 24.58], [-9.035, -5.58, 24.594], [-5.674, -4.464, 24.591], [-2.298, -3.348, 24.578], [-3.416, 0.04, 24.586], [-4.544, -7.848, 24.589], [-7.917, -3.334, 24.593], [-4.55, -2.213, 24.584], [-5.66, 1.171, 24.592], [-6.791, -6.712, 24.591], [-3.421, -5.593, 24.59], [-9.053, 0.037, 24.593], [-1.17, -1.096, 24.583], [-11.284, -4.465, 24.596]]}}], "notes_on_the_results": {"notes": ["in cell 1 the two interfaces together are rich in the semiconductor's anions, as the search could choose among a face's endings and add atoms; a real contact with fewer to draw on could have another barrier", "at electron barriers under 0.14 eV the Fermi level is inside r²SCAN's own conduction band, whose electrons may hold the barrier up", "a negative interface energy may mean that the two crystals gain by reacting, or may come from where a free chemical potential was put in its range. The barrier is that of the arrangements found, and another search could give a different one", "the search could add or remove atoms at the chemical potentials given, as if from a reservoir, and the interface energy includes what that gained; had the two crystals been their only source, with pure elements left over or the alloy's proportions shifted, the same cells would give 2.28 J/m², or less if those elements reacted in turn", "along (001) this ordered alloy is a stack of pure planes, and the search tried only three of each face's four endings, so which parent compound's layer meets the contact, and a surplus of up to a plane, may come from that limit or from only a slight preference"]}, "run_times": ["structure search with the learned potential PET-MAD, 2 runs (173 to 198 atoms): 1,147 to 1,481 s each on 16 vCPUs (AMD EPYC).", "r²SCAN relaxation in our DFT code (198 atoms): 329 s on 60 vCPUs (AMD EPYC).", "r²SCAN single point in our DFT code (198 atoms): 2,161 s on 60 vCPUs (Intel Xeon)."]}